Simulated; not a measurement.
{"formula": "Hf2ZrCo", "space_group": "P4/mmm", "property": "magnetic ground state among collinear orders", "method": {"name": "r²SCAN", "program": "dft", "known_error": "On metals of V to Ni other than oxides and halides in our tests, it told rightly whether a magnet has a net moment or is an antiferromagnet in 82 of 96, made strong magnets' net moments 14% too large on average, and gave moments to 13 of 22 that have no magnetic order. Its competing phases and elements may have used any of our builds. Put on one zero, their energies agreed within 0.13 meV per atom in nine of ten, but about one magnetic run in fifty ended in another state."}, "notes": ["The moments are spins alone, and a site's is that within a sphere whose radius is about 0.4 of its atom's shortest bond.", "The values with spin–orbit coupling rest on a further run, with no atom moved and the spins started along c. All the others leave it out.", "Moments that are too large can reverse the polarisation's sign, as they do in iron.", "r²SCAN puts the magnetic metals Cr, Fe and Co too low in energy beside many of their compounds, so one that has been made can seem unstable, most of all where that element is among its competing phases.", "In our tests r²SCAN made most magnetic metals' net moments too large, a few by over half. A weak moment can be several times too large, and even a large one may not be real."], "caution": "Some of these results are doubtful; see the notes after them.", "values": {"magnetic_order": "ferromagnetic", "kind_of_order_is_decided_in_this_method": true, "net_moment_μB_per_formula_unit": 1.18, "magnetisation_T": 0.18, "site_moments_μB": {"Hf": -0.04, "Co": 1.46}, "spin_polarisation_at_fermi_level_percent": -5, "with_spin_orbit": {"sizes_of_spin_moments_μB": {"Co": 1.46}, "net_spin_moment_μB_per_formula_unit": 1.17}, "without_it_on_the_same_k_points": {"sizes_of_spin_moments_μB": {"Co": 1.46}, "net_spin_moment_μB_per_formula_unit": 1.18}, "list_of_orders": [{"order": "parallel spins", "energy_meV_per_magnetic_atom": 0}, {"order": "spins opposed in none of the Co–Co pairs at 3.19 Å and half at 7.55 Å", "energy_meV_per_magnetic_atom": 10.6}, {"order": "spins opposed in none of the Co–Co pairs at 3.19 Å and all at 7.55 Å", "energy_meV_per_magnetic_atom": 19.7}, {"order": "spins opposed in half of the Co–Co pairs at 3.19 Å and none at 7.55 Å", "energy_meV_per_magnetic_atom": 56}, {"order": "spins opposed in all of the Co–Co pairs at 3.19 Å and all at 7.55 Å", "energy_meV_per_magnetic_atom": 84}]}, "structure": {"cell": {"a": 3.189, "c": 7.558}, "sites": [["Hf", "2g", 0, 0, 0.2904], ["Zr", "1c", 0.5, 0.5, 0], ["Co", "1d", 0.5, 0.5, 0.5]], "relaxed_in": "r²SCAN", "starting_structure": "a calculated one from the Alexandria database"}, "ground_state": {"method": "r²SCAN", "program": "dft", "energy_above_hull_meV_per_atom": 54}, "notes_on_the_results": {"notes": ["By their coarse meshes of k-points, the list's energies can be several meV off.", "The polarisation is averaged over about 0.1 eV, and is negative since it favours the minority spin.", "This is the lowest state found from nine collinear starts. The list's distances and energies, per Co, are from rougher runs with fewer k-points, on the structure relaxed from parallel spins. With the two compared states relaxed and with the full k-points, the best other state of short period (spins opposed in none of the pairs at 3.19 Å and all at 7.55 Å) lies 16.8 meV per Co higher. An order that turns over less often, as with two layers up and two down, or unevenly, as with one spin in four, lies closer to parallel spins, at +10.1 meV per Co with the full k-points, but isn't counted as the best other state. The list leaves out further states, from +74 up."]}}